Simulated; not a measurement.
{"formula": "Ba2CaCuFe2F14", "space_group": "C2/c", "property": "effective masses", "method": {"name": "r²SCAN+U without spin–orbit coupling or phonons, as the bare bands' conductivity masses, averaged over each edge's carriers at 300 K", "program": "The DFT code and BoltzTraP2 26.3.1"}, "notes": ["A carrier's mass is the harmonic mean over directions.", "The distance to the next band is the least at one k-point, among the states within 0.1 eV of the edge.", "A density-of-states mass is that of one band with both spins which would hold as many carriers.", "The moments are held in their order, which a real crystal may have lost at 300 K. Another order, even of nearly the same energy, can halve or double a heavy mass.", "Values are capped at 50 mₑ. A heavier mass is only rough, and the interpolation's noise can make it far too light.", "These masses can depend strongly on the U, and with the same U two codes differed by a quarter in one of our tests. Real carriers in such a crystal may hop as small polarons, which are left out.", "Coordinates of k are in the reciprocal axes of the conventional cell.", "The remaining notes are on the crystal's structure and ground state.", "r²SCAN+U can choose the wrong magnetic order, or give one to a crystal that really has none."], "caution": "Some of these results are doubtful; see the notes after them.", "values": {"electron_mass_mₑ": "over 50", "electron_masses_by_direction_mₑ": {"along b": "over 50", "along a": "over 50", "normal to the ab plane": "over 50"}, "electron_density_of_states_mass_mₑ": 17, "effective_density_of_conduction_states_at_300_K_per_cm3": 1.7e+21, "conduction_bottom_at": "zone-boundary point k = (1, 0, 0)", "distance_to_the_next_conduction_band_of_its_spin_eV": 0.0, "distance_to_the_conduction_bottom_of_the_other_spin_eV": 0.51, "hole_mass_mₑ": "over 50", "hole_masses_by_direction_mₑ": {"along b": 18, "at 2° from a": "over 50", "at 2° from the normal to the ab plane": "over 50"}, "hole_density_of_states_mass_mₑ": 13, "effective_density_of_valence_states_at_300_K_per_cm3": 1.2e+21, "valence_top_at": "zone-boundary point k = (1, 0, 0)", "distance_to_the_next_valence_band_of_its_spin_eV": 0.0, "distance_to_the_valence_top_of_the_other_spin_eV": 0.84}, "structure": {"cell": {"a": 13.799, "b": 5.367, "c": 14.798, "beta": 91.51}, "sites": [["Ba", "8f", 0.1902, 0.4293, 0.1223], ["Ca", "4e", 0, 0.9173, 0.25], ["Cu", "4a", 0, 0, 0], ["Fe", "8f", 0.1202, 0.4722, 0.3761], ["F", "8f", 0.0095, 0.4279, 0.6551], ["F", "8f", 0.0513, 0.0649, 0.1157], ["F", "8f", 0.0838, 0.2892, 0.4835], ["F", "8f", 0.1225, 0.2008, 0.2907], ["F", "8f", 0.1369, 0.2348, 0.9547], ["F", "8f", 0.159, 0.302, 0.7774], ["F", "8f", 0.2465, 0.0905, 0.5953]], "relaxed_in": "r²SCAN+U (U = 2.5 eV on Fe)", "starting_structure": "a measured one from the Crystallography Open Database"}, "ground_state": {"method": "r²SCAN+U", "program": "dft", "energy_above_hull_meV_per_atom": 0, "magnetic_order": "ferrimagnetic", "kind_of_order_is_decided_in_this_method": false}, "notes_on_the_results": {"notes": ["Electrons, whose edge lies at the zone-boundary point k = (1, 0, 0): 74 mₑ along b, 430 along a and 3000 normal to the ab plane, with a harmonic mean of 190. Their density-of-states mass, that of one band with both spins which would hold as many carriers as all their valleys do, is 16.6 mₑ. Two bands of one spin meet at the edge. The other spin's edge lies about 0.51 eV higher.", "Holes, whose edge lies at the zone-boundary point k = (1, 0, 0): 18.2 mₑ along b, 300 at 2° from a and 1700 at 2° from the normal to the ab plane, with a harmonic mean of 51. Their density-of-states mass, that of one band with both spins which would hold as many carriers as all their valleys do, is 13.5 mₑ. Two bands of one spin meet at the edge. The other spin's edge lies about 0.84 eV lower.", "HSE06 puts the conduction bottom at Γ, so the electrons' masses may differ from these.", "The gap of these bands, 1.86 eV, is well under HSE06's, 4.69, but HSE06 can overstate the gaps of such compounds, so either may be the nearer.", "The remaining notes are on the crystal's structure and ground state.", "The magnetic order is undecided, since the lowest states are too close to rank with confidence.", "The crystal has moments on Cu, which has no U, and in our tests on such compounds the gap in r²SCAN+U was typically a third of HSE06's."], "on_the_method": {"known_error": "We have no test on magnets or on bands as narrow as its electrons' and holes', whose masses depend strongly on the functional and the U, and whose real carriers often hop as small polarons."}}, "run_times": {"this_property": ["r²SCAN+U single point with band energies, 6 runs (40 atoms, 80 k-points, spin-polarised): from 85 s (bands at 28 k-points) to 5.0 min (bands at 160 k-points) on 16 vCPUs (AMD EPYC), summing to 18 min.", "BoltzTraP2, band interpolation and Boltzmann transport (40 atoms, 4 bands, 35 irreducible k-points): 2 s on 4 vCPUs (Intel Xeon).", "Together these used 4.7 vCPU-hours."]}}